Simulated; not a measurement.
{"fragment": "CF3C(O)O", "formula": "C2O2F3", "face": "Rh(211)", "about": "Part of a network of reactions for the thermal atomic layer deposition of Rh on itself. The slab was cut from the crystal at rev-vdW-DF2's lattice (a = 3.811 Å), and is 8.4 Å thick, with its lowest 50% of atoms held. It has (111) terraces three atoms wide, between (100) steps. In rev-vdW-DF2's tests of this slab with Cl, CO and an adatom, a finer k-mesh than the energies' moved an energy of adsorption by up to 0.02 eV (1.3%), a wider cell (where the site was the same) by 0.006 eV (0.4%), and more held layers by 0.03 eV (1.7%), where the percentages are of those energies' mean size. The clean slab has no moment in rev-vdW-DF2, but r²SCAN+rVV10 has a magnetic state that is 2 meV an atom lower, which isn't used.", "method": "Plane-wave PAW DFT. rev-vdW-DF2 made the structures and vibrations, from starts that learned potentials proposed, and r²SCAN+rVV10, optB88-vdW and RPBE are single points on those structures. optB88-vdW is close kin to rev-vdW-DF2, so their agreement shows little, and RPBE has no dispersion, so it binds large fragments too weakly. A star marks what is adsorbed. Each fragment is alone in its cell on a clean face, where a film that grows is crowded and rough. Energies are electronic, with no zero-point energy unless they say so. The slab is Rh72, with its lowest 36 atoms held, in a cell of 1.07 nm² by 27.5 Å, with a dipole correction. Its k-mesh is 2×2 shifted for structures and 3×3 for energies, which are extrapolated from a Gaussian smearing of 0.2 eV. Each energy had a search for lower electronic states. rev-vdW-DF2's also tested for a magnet, and the other methods have spin only where it found one. Free molecules and solids were relaxed in rev-vdW-DF2 too, in cells and meshes of their own, and each method has one cutoff for them and the slab. Atoms count as bonded within 1.22 times the sum of their covalent radii plus 0.1 Å, and hollows of different stacking aren't told apart. Wavenumbers are with the slab held still, so by the reduced mass the stretch of a bond to one of its atoms is too low, by up to about half where that atom is much the lighter.", "search": "The learned potential PET-MAD relaxed 112 starts, which were made by docking it at random sites. It then tried 96 changes to the lowest. Another learned potential relaxed 144 more starts. DFT relaxed 4 of the proposed structures.", "known_errors": ["Against 9 binding energies of H, O and small molecules on Ru, Rh and Ir, derived from measurements, the mean absolute error was 0.33 eV (29% of the mean size) in rev-vdW-DF2, 0.49 (43%) in r²SCAN+rVV10, 0.33 (29%) in optB88-vdW and 0.29 (25%) in RPBE. In rev-vdW-DF2, all of them were too strong. RPBE's error is mostly that of NH₃ and two alkanes, which it binds too weakly or not at all. In rev-vdW-DF2, 7 differences between them of over 0.2 eV (0.61 on average) were 25% off, and 100% had the right sign. So rev-vdW-DF2 missed our pass mark (0.2 eV and 25%, with differences under 50% off and 85% right in sign). Trends between faces are barely tested. No measured case had a halogen, a precursor or a large ligand, or was on Mo or a compound.", "A random 75 early fragments were searched again, about three times as hard and from another seed. In rev-vdW-DF2 that found a state over 0.1 eV lower (3% of a mean formation energy) in 6 of them, by at most 0.8 eV. The larger ones among them had had about 50 to 65 starts on PET-MAD, where later ones have 112."], "first_starts_that_became_something_else_on_PET-MAD": {"CF2C(O)O* + F*": 1}, "formation_energy_eV": {"reaction": "2 H2O(g) + 2 CH4(g) + 3 HF(g) → CF3C(O)O* + 7.5 H2(g)", "rev-vdW-DF2": 3.31, "r²SCAN+rVV10": 3.45, "optB88-vdW": 3.1, "RPBE": 4.59, "range": "1.49 eV, 41% of their mean size (0.35 eV without RPBE)", "signs": "agree"}, "in_rev-vdW-DF2": {"bonded": "O to 1 Rh (×2)", "bonds_to_the_slab_Å": {"O1–Rh(s)": [2.08], "O3–Rh(s)": [2.08]}, "own_bonds_Å": {"O1–C2": 1.26, "C2–O3": 1.26, "C2–C4": 1.55, "C4–F5": 1.34, "C4–F6": 1.36, "C4–F7": 1.34}, "bader_charge_e": -0.59, "bader_charges_e": {"O1": -1.08, "C2": 1.64, "O3": -1.08, "C4": 1.8, "F5": -0.62, "F6": -0.61, "F7": -0.62}, "work_function_eV": {"clean": 5.15, "with_it": 5.68}, "d_band_centre_of_the_bonded_atoms_when_clean_eV": -1.59, "largest_move_of_a_slab_atom_Å": 0.05, "wavenumbers_cm-1": "14 16 54 83 104 130 165 267 319 471 475 499 597 703 732 826 1090 1149 1158 1366 1535", "structure_Å": "O1 0.00 0.00 2.09; C2 0.92 -0.67 2.63; O3 1.76 -1.44 2.09; C4 1.10 -0.46 4.16; F5 -0.04 -0.06 4.74; F6 2.04 0.49 4.37; F7 1.51 -1.60 4.75; Rh(s) -0.32 -0.03 0.04; Rh(s) 1.80 -1.76 0.04"}, "run_times": ["a search for a fragment's poses with the learned potential PET-MAD (79 atoms): 960 s on 16 vCPUs (Intel Xeon).", "relaxations with a learned potential, and not DFT (79 atoms): 31 s on one shared H100.", "rev-vdW-DF2 relaxation of a slab, 5 runs (72 to 79 atoms): 34 to 420 s each on 16 vCPUs (AMD EPYC, Intel Xeon).", "rev-vdW-DF2 single point on a slab, with a search for lower electronic states, 3 runs (72 to 79 atoms): 21 to 1,219 s each on 16 vCPUs (AMD EPYC, Intel Xeon).", "r²SCAN+rVV10 single point on a slab, with a search for lower electronic states, 2 runs (72 to 79 atoms): 139 to 276 s each on 16 vCPUs (AMD EPYC).", "optB88-vdW single point on a slab, with a search for lower electronic states, 2 runs (72 to 79 atoms): 38 to 84 s each on 16 vCPUs (AMD EPYC, Intel Xeon).", "RPBE single point on a slab, with a search for lower electronic states, 2 runs (72 to 79 atoms): 29 to 81 s each on 16 vCPUs (AMD EPYC).", "rev-vdW-DF2 force constants of an adsorbate by finite differences in the DFT code, 2 runs (79 atoms): 568 to 843 s each on 16 vCPUs (AMD EPYC, Intel Xeon)."]}